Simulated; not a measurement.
{"formula": "Ba2Mg2B2TeO10", "space_group": "Cmce", "property": "infrared spectrum", "method": {"name": "r²SCAN, from the harmonic vibrations at Γ and the Born charges", "program": "dft", "known_error": "In our tests of r²SCAN on 200 measured infrared and Raman lines of 41 crystals, half of the frequencies were within 1.6% and nine in ten within 7%, soft ones worst, but no intensity was compared with a measurement."}, "notes": ["By symmetry, the optical modes are 14Ag + 10B1g + 9B2g + 15B3g, seen in Raman spectra alone; 16B1u + 15B2u + 10B3u, seen in infrared spectra alone; and 10Au, seen in neither.", "Only a few kinds of bond are examined in naming a mode's motion, so it may also stretch others.", "The lines are at their harmonic, transverse frequencies. Stability away from Γ wasn't calculated. Intensities are areas, averaged over directions and for a mole of the formula as it's written. A relative one has the largest as 100, and is null where symmetry forbids the line. Brackets give the direction of the field that is absorbed. Only the main shares of the kinetic energy are given.", "The values leave out spin–orbit coupling.", "The remaining notes are on the crystal's structure and ground state.", "The gap in r²SCAN is typically 20 to 30% too narrow, by our tests."], "values": {"infrared_active_lines": 41, "strongest_line_cm-1": 1193, "its_intensity_km_per_mol": 2740, "total_intensity_km_per_mol": 11739, "highest_polar_longitudinal_frequency_cm-1": 1405, "lines": [{"frequency_cm-1": 52, "symmetry": "Au", "relative_intensity": null, "raman_active": false, "kinetic_energy": "Ba 67%, Te 19%"}, {"frequency_cm-1": 65, "symmetry": "B1g", "relative_intensity": null, "raman_active": true, "kinetic_energy": "O 85%"}, {"frequency_cm-1": 67, "symmetry": "B2g", "relative_intensity": null, "raman_active": true, "kinetic_energy": "O 88%"}, {"frequency_cm-1": 70, "symmetry": "B1u (∥ c)", "relative_intensity": 0, "raman_active": false, "kinetic_energy": "Ba 89%"}, {"frequency_cm-1": 101, "symmetry": "B2u (∥ b)", "relative_intensity": 7, "raman_active": false, "kinetic_energy": "Ba 63%, O 20%"}, {"frequency_cm-1": 102, "symmetry": "B1g", "relative_intensity": null, "raman_active": true, "kinetic_energy": "Ba 87%"}, {"frequency_cm-1": 103, "symmetry": "B3g", "relative_intensity": null, "raman_active": true, "kinetic_energy": "Ba 96%"}, {"frequency_cm-1": 105, "symmetry": "Ag", "relative_intensity": null, "raman_active": true, "kinetic_energy": "Ba 96%"}, {"frequency_cm-1": 105, "symmetry": "B2g", "relative_intensity": null, "raman_active": true, "kinetic_energy": "Ba 91%"}, {"frequency_cm-1": 110, "symmetry": "B3u (∥ a)", "relative_intensity": 5, "raman_active": false, "kinetic_energy": "Ba 50%, O 27%"}, {"frequency_cm-1": 114, "symmetry": "Ag", "relative_intensity": null, "raman_active": true, "kinetic_energy": "Ba 75%, O 17%"}, {"frequency_cm-1": 115, "symmetry": "B1g", "relative_intensity": null, "raman_active": true, "kinetic_energy": "O 65%, Mg 19%", "motion": "shifts BO₃ groups"}, {"frequency_cm-1": 129, "symmetry": "Au", "relative_intensity": null, "raman_active": false, "kinetic_energy": "O 40%, Ba 31%, Te 28%"}, {"frequency_cm-1": 132, "symmetry": "B3g", "relative_intensity": null, "raman_active": true, "kinetic_energy": "Ba 97%"}, {"frequency_cm-1": 135, "symmetry": "B2u (∥ b)", "relative_intensity": 3, "raman_active": false, "kinetic_energy": "Ba 87%"}, {"frequency_cm-1": 142, "symmetry": "B1u (∥ c)", "relative_intensity": 0, "raman_active": false, "kinetic_energy": "Te 51%, O 38%"}, {"frequency_cm-1": 142, "symmetry": "B3u (∥ a)", "relative_intensity": 2, "raman_active": false, "kinetic_energy": "O 53%, Te 25%, Mg 17%"}, {"frequency_cm-1": 146, "symmetry": "B1u (∥ c)", "relative_intensity": 3, "raman_active": false, "kinetic_energy": "Ba 49%, Te 36%"}, {"frequency_cm-1": 147, "symmetry": "Ag", "relative_intensity": null, "raman_active": true, "kinetic_energy": "O 47%, Mg 22%, Ba 21%"}, {"frequency_cm-1": 154, "symmetry": "B2u (∥ b)", "relative_intensity": 0, "raman_active": false, "kinetic_energy": "Te 72%, O 25%"}, {"frequency_cm-1": 189, "symmetry": "B2u (∥ b)", "relative_intensity": 0, "raman_active": false, "kinetic_energy": "O 54%, Te 18%, Mg 16%"}, {"frequency_cm-1": 196, "symmetry": "B3u (∥ a)", "relative_intensity": 4, "raman_active": false, "kinetic_energy": "Mg 85%"}, {"frequency_cm-1": 201, "symmetry": "B1g", "relative_intensity": null, "raman_active": true, "kinetic_energy": "Mg 89%"}, {"frequency_cm-1": 212, "symmetry": "Au", "relative_intensity": null, "raman_active": false, "kinetic_energy": "O 79%"}, {"frequency_cm-1": 215, "symmetry": "B3g", "relative_intensity": null, "raman_active": true, "kinetic_energy": "Mg 57%, O 35%"}, {"frequency_cm-1": 220, "symmetry": "B2g", "relative_intensity": null, "raman_active": true, "kinetic_energy": "O 96%"}, {"frequency_cm-1": 221, "symmetry": "B3u (∥ a)", "relative_intensity": 0, "raman_active": false, "kinetic_energy": "O 97%", "motion": "turns BO₃ groups"}, {"frequency_cm-1": 225, "symmetry": "B1g", "relative_intensity": null, "raman_active": true, "kinetic_energy": "O 92%", "motion": "turns BO₃ groups"}, {"frequency_cm-1": 231, "symmetry": "B3u (∥ a)", "relative_intensity": 0, "raman_active": false, "kinetic_energy": "O 89%"}, {"frequency_cm-1": 234, "symmetry": "B1g", "relative_intensity": null, "raman_active": true, "kinetic_energy": "O 90%"}, {"frequency_cm-1": 238, "symmetry": "B1u (∥ c)", "relative_intensity": 15, "raman_active": false, "kinetic_energy": "Mg 77%"}, {"frequency_cm-1": 261, "symmetry": "Au", "relative_intensity": null, "raman_active": false, "kinetic_energy": "O 66%, Mg 24%"}, {"frequency_cm-1": 269, "symmetry": "B2g", "relative_intensity": null, "raman_active": true, "kinetic_energy": "Mg 57%, O 37%"}, {"frequency_cm-1": 273, "symmetry": "B3g", "relative_intensity": null, "raman_active": true, "kinetic_energy": "O 78%"}, {"frequency_cm-1": 283, "symmetry": "B1u (∥ c)", "relative_intensity": 19, "raman_active": false, "kinetic_energy": "O 66%", "motion": "shifts BO₃ groups"}, {"frequency_cm-1": 283, "symmetry": "Ag", "relative_intensity": null, "raman_active": true, "kinetic_energy": "O 80%"}, {"frequency_cm-1": 296, "symmetry": "Au", "relative_intensity": null, "raman_active": false, "kinetic_energy": "O 61%, Mg 26%"}, {"frequency_cm-1": 300, "symmetry": "B3u (∥ a)", "relative_intensity": 0, "raman_active": false, "kinetic_energy": "O 79%"}, {"frequency_cm-1": 304, "symmetry": "Ag", "relative_intensity": null, "raman_active": true, "kinetic_energy": "O 88%"}, {"frequency_cm-1": 305, "symmetry": "B2u (∥ b)", "relative_intensity": 0, "raman_active": false, "kinetic_energy": "O 63%, Te 17%", "motion": "shifts BO₃ groups"}, {"frequency_cm-1": 312, "symmetry": "B3g", "relative_intensity": null, "raman_active": true, "kinetic_energy": "O 77%"}, {"frequency_cm-1": 321, "symmetry": "B1u (∥ c)", "relative_intensity": 11, "raman_active": false, "kinetic_energy": "O 87%", "motion": "turns BO₃ groups"}, {"frequency_cm-1": 328, "symmetry": "B1u (∥ c)", "relative_intensity": 9, "raman_active": false, "kinetic_energy": "O 61%, Mg 20%"}, {"frequency_cm-1": 335, "symmetry": "B1g", "relative_intensity": null, "raman_active": true, "kinetic_energy": "Mg 59%, O 34%"}, {"frequency_cm-1": 335, "symmetry": "B3u (∥ a)", "relative_intensity": 19, "raman_active": false, "kinetic_energy": "Mg 59%, O 34%"}, {"frequency_cm-1": 340, "symmetry": "B2g", "relative_intensity": null, "raman_active": true, "kinetic_energy": "O 94%", "motion": "turns BO₃ groups"}, {"frequency_cm-1": 347, "symmetry": "B2u (∥ b)", "relative_intensity": 1, "raman_active": false, "kinetic_energy": "O 80%", "motion": "turns BO₃ groups"}, {"frequency_cm-1": 348, "symmetry": "B3g", "relative_intensity": null, "raman_active": true, "kinetic_energy": "O 89%", "motion": "turns BO₃ groups"}, {"frequency_cm-1": 348, "symmetry": "Ag", "relative_intensity": null, "raman_active": true, "kinetic_energy": "O 88%", "motion": "turns BO₃ groups"}, {"frequency_cm-1": 351, "symmetry": "Au", "relative_intensity": null, "raman_active": false, "kinetic_energy": "O 51%, Mg 37%"}, {"frequency_cm-1": 352, "symmetry": "B2g", "relative_intensity": null, "raman_active": true, "kinetic_energy": "O 55%, Mg 34%"}, {"frequency_cm-1": 355, "symmetry": "B2u (∥ b)", "relative_intensity": 15, "raman_active": false, "kinetic_energy": "O 79%, Te 15%"}, {"frequency_cm-1": 372, "symmetry": "B1u (∥ c)", "relative_intensity": 9, "raman_active": false, "kinetic_energy": "O 61%, Te 27%"}, {"frequency_cm-1": 377, "symmetry": "B1g", "relative_intensity": null, "raman_active": true, "kinetic_energy": "O 98%"}, {"frequency_cm-1": 382, "symmetry": "Au", "relative_intensity": null, "raman_active": false, "kinetic_energy": "O 96%", "motion": "turns BO₃ groups"}, {"frequency_cm-1": 388, "symmetry": "B3g", "relative_intensity": null, "raman_active": true, "kinetic_energy": "Mg 70%, O 24%"}, {"frequency_cm-1": 402, "symmetry": "Ag", "relative_intensity": null, "raman_active": true, "kinetic_energy": "Mg 51%, O 43%"}, {"frequency_cm-1": 403, "symmetry": "B2g", "relative_intensity": null, "raman_active": true, "kinetic_energy": "O 99%"}, {"frequency_cm-1": 404, "symmetry": "B2u (∥ b)", "relative_intensity": 42, "raman_active": false, "kinetic_energy": "Mg 47%, O 40%"}, {"frequency_cm-1": 406, "symmetry": "Au", "relative_intensity": null, "raman_active": false, "kinetic_energy": "O 83%, Te 17%"}, {"frequency_cm-1": 407, "symmetry": "B1u (∥ c)", "relative_intensity": 5, "raman_active": false, "kinetic_energy": "Mg 66%, O 26%"}, {"frequency_cm-1": 412, "symmetry": "B3u (∥ a)", "relative_intensity": 16, "raman_active": false, "kinetic_energy": "O 76%, Te 19%"}, {"frequency_cm-1": 419, "symmetry": "B3g", "relative_intensity": null, "raman_active": true, "kinetic_energy": "O 53%, Mg 32%", "motion": "shifts BO₃ groups"}, {"frequency_cm-1": 440, "symmetry": "B1u (∥ c)", "relative_intensity": 6, "raman_active": false, "kinetic_energy": "O 87%"}, {"frequency_cm-1": 455, "symmetry": "Ag", "relative_intensity": null, "raman_active": true, "kinetic_energy": "O 99%"}, {"frequency_cm-1": 465, "symmetry": "B3g", "relative_intensity": null, "raman_active": true, "kinetic_energy": "O 94%"}, {"frequency_cm-1": 466, "symmetry": "B2u (∥ b)", "relative_intensity": 4, "raman_active": false, "kinetic_energy": "O 90%"}, {"frequency_cm-1": 595, "symmetry": "B1g", "relative_intensity": null, "raman_active": true, "kinetic_energy": "O 99%", "motion": "stretches Te–O"}, {"frequency_cm-1": 603, "symmetry": "B2g", "relative_intensity": null, "raman_active": true, "kinetic_energy": "O 100%", "motion": "stretches Te–O"}, {"frequency_cm-1": 627, "symmetry": "B3g", "relative_intensity": null, "raman_active": true, "kinetic_energy": "O 93%", "motion": "bends BO₃ groups"}, {"frequency_cm-1": 631, "symmetry": "B2u (∥ b)", "relative_intensity": 0, "raman_active": false, "kinetic_energy": "O 91%", "motion": "bends BO₃ groups"}, {"frequency_cm-1": 631, "symmetry": "B1u (∥ c)", "relative_intensity": 0, "raman_active": false, "kinetic_energy": "O 91%", "motion": "bends BO₃ groups"}, {"frequency_cm-1": 634, "symmetry": "Ag", "relative_intensity": null, "raman_active": true, "kinetic_energy": "O 92%", "motion": "bends BO₃ groups"}, {"frequency_cm-1": 638, "symmetry": "Ag", "relative_intensity": null, "raman_active": true, "kinetic_energy": "O 94%", "motion": "bends BO₃ groups"}, {"frequency_cm-1": 639, "symmetry": "B2u (∥ b)", "relative_intensity": 7, "raman_active": false, "kinetic_energy": "O 88%", "motion": "bends BO₃ groups"}, {"frequency_cm-1": 640, "symmetry": "B1u (∥ c)", "relative_intensity": 4, "raman_active": false, "kinetic_energy": "O 86%", "motion": "bends BO₃ groups"}, {"frequency_cm-1": 641, "symmetry": "B3g", "relative_intensity": null, "raman_active": true, "kinetic_energy": "O 95%", "motion": "bends BO₃ groups"}, {"frequency_cm-1": 652, "symmetry": "B3u (∥ a)", "relative_intensity": 20, "raman_active": false, "kinetic_energy": "O 87%", "motion": "stretches Te–O"}, {"frequency_cm-1": 656, "symmetry": "Au", "relative_intensity": null, "raman_active": false, "kinetic_energy": "O 87%", "motion": "stretches Te–O"}, {"frequency_cm-1": 659, "symmetry": "B1u (∥ c)", "relative_intensity": 7, "raman_active": false, "kinetic_energy": "O 88%", "motion": "stretches Te–O"}, {"frequency_cm-1": 672, "symmetry": "B3g", "relative_intensity": null, "raman_active": true, "kinetic_energy": "O 97%", "motion": "stretches Te–O"}, {"frequency_cm-1": 672, "symmetry": "Ag", "relative_intensity": null, "raman_active": true, "kinetic_energy": "O 95%", "motion": "stretches Te–O"}, {"frequency_cm-1": 689, "symmetry": "B2u (∥ b)", "relative_intensity": 2, "raman_active": false, "kinetic_energy": "O 83%", "motion": "stretches Te–O"}, {"frequency_cm-1": 728, "symmetry": "B3u (∥ a)", "relative_intensity": 13, "raman_active": false, "kinetic_energy": "B 80%, O 20%", "motion": "bends BO₃ groups"}, {"frequency_cm-1": 728, "symmetry": "B1g", "relative_intensity": null, "raman_active": true, "kinetic_energy": "B 80%, O 20%", "motion": "bends BO₃ groups"}, {"frequency_cm-1": 765, "symmetry": "B2g", "relative_intensity": null, "raman_active": true, "kinetic_energy": "B 76%, O 23%", "motion": "bends BO₃ groups"}, {"frequency_cm-1": 765, "symmetry": "Au", "relative_intensity": null, "raman_active": false, "kinetic_energy": "B 76%, O 24%", "motion": "bends BO₃ groups"}, {"frequency_cm-1": 943, "symmetry": "B1u (∥ c)", "relative_intensity": 6, "raman_active": false, "kinetic_energy": "O 97%", "motion": "stretches B–O symmetrically"}, {"frequency_cm-1": 945, "symmetry": "B3g", "relative_intensity": null, "raman_active": true, "kinetic_energy": "O 99%", "motion": "stretches B–O symmetrically"}, {"frequency_cm-1": 959, "symmetry": "Ag", "relative_intensity": null, "raman_active": true, "kinetic_energy": "O 98%", "motion": "stretches B–O symmetrically"}, {"frequency_cm-1": 961, "symmetry": "B2u (∥ b)", "relative_intensity": 0, "raman_active": false, "kinetic_energy": "O 98%", "motion": "stretches B–O symmetrically"}, {"frequency_cm-1": 1193, "symmetry": "B1u (∥ c)", "relative_intensity": 100, "raman_active": false, "kinetic_energy": "B 72%, O 28%", "motion": "stretches B–O antisymmetrically"}, {"frequency_cm-1": 1229, "symmetry": "Ag", "relative_intensity": null, "raman_active": true, "kinetic_energy": "B 71%, O 29%", "motion": "stretches B–O antisymmetrically"}, {"frequency_cm-1": 1244, "symmetry": "B2u (∥ b)", "relative_intensity": 3, "raman_active": false, "kinetic_energy": "B 70%, O 30%", "motion": "stretches B–O antisymmetrically"}, {"frequency_cm-1": 1275, "symmetry": "B3g", "relative_intensity": null, "raman_active": true, "kinetic_energy": "B 70%, O 29%", "motion": "stretches B–O antisymmetrically"}, {"frequency_cm-1": 1343, "symmetry": "B1u (∥ c)", "relative_intensity": 0, "raman_active": false, "kinetic_energy": "B 71%, O 29%", "motion": "stretches B–O antisymmetrically"}, {"frequency_cm-1": 1345, "symmetry": "B3g", "relative_intensity": null, "raman_active": true, "kinetic_energy": "B 71%, O 29%", "motion": "stretches B–O antisymmetrically"}, {"frequency_cm-1": 1350, "symmetry": "B2u (∥ b)", "relative_intensity": 67, "raman_active": false, "kinetic_energy": "B 75%, O 25%", "motion": "stretches B–O antisymmetrically"}, {"frequency_cm-1": 1350, "symmetry": "Ag", "relative_intensity": null, "raman_active": true, "kinetic_energy": "B 75%, O 25%", "motion": "stretches B–O antisymmetrically"}]}, "structure": {"cell": {"a": 6.184, "b": 10.406, "c": 12.959}, "sites": [["Ba", "8f", 0, 0.1628, 0.435], ["Mg", "8e", 0.25, 0.4138, 0.25], ["B", "8f", 0, 0.1611, 0.1976], ["Te", "4a", 0, 0, 0], ["O", "8f", 0, 0.0495, 0.2525], ["O", "8f", 0, 0.1582, 0.0891], ["O", "8f", 0, 0.2209, 0.7427], ["O", "16g", 0.2203, 0.079, 0.9185]], "relaxed_in": "r²SCAN", "starting_structure": "a calculated one from the Open Quantum Materials Database"}, "ground_state": {"method": "r²SCAN", "program": "dft", "energy_above_hull_meV_per_atom": 0, "magnetic_order": "none"}, "notes_on_the_results": {"notes": ["The Born charges, as means over directions and each element's atoms, are 2.69 for Ba, 2.28 for Mg, 2.06 for B, 4.56 for Te and −1.86 for O. A line's dipole needn't follow from the mean Born charges, since their principal values run from 0.67 to 3.18 for B and from −2.94 to −1.24 for O."]}, "run_times": {"this_property": ["r²SCAN DFPT Γ-point phonons, permittivity and Born charges with their ground state (34 atoms, 24 k-points, further k-points of its own for the field's response): 1.9 min on 16 vCPUs (AMD EPYC)."]}}